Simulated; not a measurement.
{"formula": "Ni2Rh3Ir2", "space_group": "P-1", "property": "relaxed structure and formation energy", "method": {"name": "r²SCAN", "program": "our DFT code", "known_error": "On magnetic metals in our tests, it missed measured formation enthalpies by 0.08 eV per atom and volumes by 2% on average. Its competing phases and elements may have used any of our builds. Put on one zero, their energies agreed within 0.13 meV per atom in nine of ten, but about one magnetic run in fifty ended in another state."}, "notes": ["A learned potential took the relaxation's first steps, and DFT finished it. No distortion of lower symmetry was looked for, except any that an order of spins or orbitals brings, so the crystal may be unstable against one.", "The values with spin–orbit coupling rest on a further run, with no atom moved and the spins started along c. All the others leave it out. In our tests on six compounds, our DFT code and VASP differed by 0.01 eV per atom on average in the coupling's effect on the formation energy.", "The hull is built from a list of measured and predicted phases of these elements, in the same method. Most of those were relaxed by a learned potential and then loosely by DFT, which in a few left the potential's cell as it was.", "In our tests the cohesive energies of 22 transition metals missed by 0.4 eV per atom on average, and a compound carries its elements' errors in proportion.", "The states at the Fermi level are averaged over about 0.1 eV.", "A label such as Rh1 counts that element's sites, in the structure's order.", "The formation energy is relative to ferromagnetic fcc Ni, fcc Rh and fcc Ir.", "Our list of phases has no other structure of this formula, so none was compared."], "caution": "Some of these results are doubtful; see the notes after them.", "structure": {"cell": {"a": 4.559, "b": 4.558, "c": 4.621, "alpha": 99.61, "beta": 99.8, "gamma": 99.51}, "sites": [["Ni", "2i", 0.14, 0.5727, 0.288], ["Rh", "1a", 0, 0, 0], ["Rh", "2i", 0.4247, 0.7069, 0.8535], ["Ir", "2i", 0.2844, 0.1414, 0.5686]], "relaxed_in": "r²SCAN", "before_relaxation": {"source": "a calculated one from the Alexandria database", "space_group": "P-1", "cell": {"a": 4.603, "b": 4.608, "c": 4.672, "alpha": 99.68, "beta": 99.83, "gamma": 99.62}, "sites": [["Ni", "2i", 0.1412, 0.5741, 0.2897], ["Rh", "1a", 0, 0, 0], ["Rh", "2i", 0.4236, 0.7067, 0.8526], ["Ir", "2i", 0.2852, 0.1412, 0.5685]]}}, "values": {"formation_energy_eV_per_atom": 0.015, "energy_above_hull_meV_per_atom": 35, "cohesive_energy_eV_per_atom": 5.68, "band_gap_eV": 0.0, "states_at_fermi_level_per_eV_per_atom": 1.29, "unenhanced_sommerfeld_coefficient_mJ_per_K2_per_mol_of_atoms": 3.04, "density_g_per_cm3": 14.72, "volume_Å3_per_atom": 13.06, "magnetic_order": "ferromagnetic", "kind_of_order_is_decided_in_this_method": false, "net_moment_μB_per_formula_unit": 1.94, "formation_energy_with_spin_orbit_eV_per_atom": 0.004, "band_gap_with_spin_orbit_eV": 0.0, "states_at_fermi_level_with_spin_orbit_per_eV_per_atom": 1.25, "dimensions_of_bonding": 3, "is_polar": false, "nearest_neighbours_Å": {"Ni–Rh": 2.6, "Rh–Ir": 2.61}, "neighbours": {"Ni": "6 Rh at 2.60 to 2.67 Å, 4 Ir (2 at 2.62, 1 at 2.64 and 1 at 2.65 Å) and 2 Ni at 2.63 and 2.67 Å [cuboctahedron]", "Rh1": "4 Ni at 2.64 Å, 4 Rh (2 at 2.64 and 2 at 2.66 Å) and 4 Ir (2 at 2.65 and 2 at 2.67 Å) [cuboctahedron]", "Rh2": "4 Ni at 2.60 to 2.67 Å, 4 Ir (1 at 2.61, 2 at 2.66 and 1 at 2.69 Å) and 4 Rh at 2.61 to 2.70 Å [cuboctahedron]", "Ir": "6 Rh at 2.61 to 2.69 Å, 2 Ir at 2.62 and 2.63 Å and 4 Ni (2 at 2.62, 1 at 2.64 and 1 at 2.65 Å) [cuboctahedron]"}, "lowest_mixture_of_other_formulas": [{"formula": "Rh2Ir", "space_group": "Immm", "share_of_atoms": 0.643, "formation_energy_eV_per_atom": -0.025, "structure_is_from": "Alexandria"}, {"formula": "Ni", "share_of_atoms": 0.214}, {"formula": "NiIr", "space_group": "I4_1/amd", "share_of_atoms": 0.143, "formation_energy_eV_per_atom": -0.021, "structure_is_from": "Alexandria"}], "energy_above_that_mixture_meV_per_atom": 35}, "notes_on_the_results": {"notes": ["The magnetic order is undecided, since the lowest states are too close to rank with confidence. DFT often gives a metal weak moments that the real one lacks, so this one's may not be real."]}, "run_times": {"relaxation_and_ground_state": ["The learned potential PET-OMat, first guess at the structure, which DFT may not use (7 atoms): 9 s on 4 vCPUs (AMD EPYC).", "Our DFT code, r²SCAN single point (7 atoms, 5×5×5 k-mesh, spin-polarised): 19 s on 4 vCPUs (AMD EPYC).", "Our DFT code, r²SCAN single point, 21 runs: from 9 s (7 atoms, 540 k-points, light settings) to 46 s (14 atoms, 270 k-points, spin-polarised, light settings) on 16 vCPUs (AMD EPYC), summing to 9.5 min.", "Our DFT code, r²SCAN relaxation, 2 runs (spin-polarised, 5 steps): 29 s (7 atoms, 490 k-points) and 1.9 min (14 atoms, 576 k-points) on 16 vCPUs (AMD EPYC).", "Our DFT code, r²SCAN single point, 2 runs (14 atoms, spin-polarised, light settings): 84 s (270 k-points) and 1.9 min (300 k-points) on 16 vCPUs (AMD EPYC).", "Our DFT code, r²SCAN single point with band energies, 2 runs (7 atoms, 1,152 k-points, bands at 662 k-points, spin-polarised): 48 to 50 s each on 16 vCPUs (AMD EPYC).", "Our DFT code, r²SCAN single point with density of states (7 atoms, 245 k-points, 1,960-point k-mesh for the density of states, spin-polarised): 25 s on 16 vCPUs (AMD EPYC).", "Our DFT code, r²SCAN+SOC single point with density of states (7 atoms, 245 k-points, 1,960-point k-mesh for the density of states): 78 s on 16 vCPUs (AMD EPYC).", "Together these used 5.0 vCPU-hours."]}}